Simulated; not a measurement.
{"subject": "Segregation of Cl in place of Co to the coincidence interface of B20 CoSi(001) with bcc Ta(110)", "series": ["Guests in place of Co at the coincidence interface of B20 CoSi(001) with bcc Ta(110), in which the guest changes", "Cl in place of Co at the interfaces of CoSi (B20), in which the other material or the faces that meet changes"], "method": "Plane-wave PAW r²SCAN, at a cutoff of 510 eV, with no spin–orbit coupling, zero-point energy or entropy. The periodic cell has 204 sites and one guest for every 1.15 nm² of the interface, 8.8 Å from its images. Its size is fixed, and its second interface, whose atoms are held, is 13.6 Å away across the CoSi. The learned potential PET-MAD proposed forms at the interface from 78 starts. r²SCAN relaxed 6 of those forms, mostly the likeliest to be lowest. The perfect crystal, in a cell of 128 sites, was searched likewise. Throughout, the perfect crystal included, the guest replaces one Co atom. It may prefer another sort of site, which isn't compared here. A guest beside a vacancy wasn't tried, and a large one may lie lower there. Nor was it tried on the sites of the Ta or inside that, where it may lie lower. Relaxations ran to 0.015 eV/Å, looser than the program's default, on 3 k-points with a Gaussian smearing of 0.25 eV. Each energy is a single point on 22 k-points, at a smearing of 0.15 eV, with a search for lower electronic states, extrapolated to no smearing. In those the program solves a few k-points and interpolates to the rest, which isn't its default, and the search's trials take a coarser mesh. The other cells' meshes are about as dense. The other methods are such single points on r²SCAN's lowest structures, scaled to their own volume of CoSi: PBEsol (390 eV, lengths × 1.0007) and RPBE (390 eV, lengths × 1.0174). Neighbours are an element's atoms up to 1.25 times as far as its nearest. A segregation energy is a form's energy less that of the guest's lowest form in the perfect crystal, so a negative one means that the interface binds it. The perfect crystal's lowest form was also relaxed in r²SCAN in a cell of 432 sites. That changes its lowest energy by -0.12 eV in r²SCAN, and the segregation energies count from there. PBEsol and RPBE take r²SCAN's change. Whether the guest would dissolve or precipitate isn't tested.", "known_errors": "In our tests on 6 cases at interfaces, twice the area moved the lowest segregation energy by 0.04 eV on average (8% of the mean size, and at most 0.11 eV), and the change in the work of separation by 0.07 eV on average (8% of the mean size, and at most 0.18 eV). Harder searches on other potentials found a form over 0.05 eV lower, in the bulk or at the interface, in none of 20 random cases, and on the faces in 4 of 20. None of those tests had a compound wire or SiO2. ", "lab_check": "Too few measurements could be compared to pass or fail our segregation energies at interfaces. Against the only one, a loosely measured enthalpy at Al's interface with Al₂O₃, r²SCAN bound the guest too weakly, by 57% of the measured size.", "clean_interface": {"method": "r²SCAN", "surface_cells_of_wire_and_partner": [6, 15], "angle_between_their_shortest_lattice_vectors_deg": 1.0, "wire_strain_percent": 0, "partner_principal_strains_percent": [2.7, -3.2], "wire_thickness_A": 13.6, "partner_thickness_A": 9.3, "wire_atoms_in_a_full_layer": 24, "wire_atoms_added_at_the_interface": 0, "wires_outer_layers": [{"atoms": 24, "spacing_from_the_partners_first_layer_A": 2.4}], "pairs_across_the_interface": {"Co-Ta": {"shortest_A": 2.35, "within_3.55_A": {"pairs_per_nm2": 30.4, "mean_A": 2.98}}, "Si-Ta": {"shortest_A": 2.47, "within_3.37_A": {"pairs_per_nm2": 27.8, "mean_A": 2.87}}}, "work_of_separation_J_m2": 3.81, "work_of_parting_one_layer_within_the_wire_J_m2": 3.12, "doubts": ["Some of these results are doubtful; see the notes after them."], "found_by": "learned potentials' searches over translations and the number of the wire's formula units, with the lowest forms relaxed in r²SCAN. The orientation and termination were chosen, and the interface was kept sharp.", "notes_on_the_results": {"doubts": ["It has an electronic state 0.09 eV a cell below the one in which it was relaxed."]}}, "doubts": ["Some of these results are doubtful; see the notes after them."], "in_the_perfect_crystal": [{"form": "in place of Co", "r²SCAN": {"site_without_the_guest": {"neighbours": "7 Si at a mean 2.35 Å and 6 Co at a mean 2.70 Å", "Voronoi_volume_A3": 10.5}, "guest_off_that_site_A": 0.72, "guest_to_neighbours_A": {"Si": [2.15, 2.29, 2.53, 2.53, 2.56], "Co": [2.17, 2.67]}, "guest_Voronoi_volume_A3": 12.0, "largest_move_of_the_host_A": 0.4, "guest_Bader_charge_e": -1.01}}], "at_the_interface": [{"form": "off its site, on the plane, with one Co site left empty 1.6 Å away", "such_places_per_nm2": 0.87, "r²SCAN": {"site_without_the_guest": {"neighbours": "5 Si at a mean 2.33 Å, 2 Ta at a mean 2.59 Å and 3 Co at a mean 2.62 Å", "Voronoi_volume_A3": 11.6}, "guest_off_that_site_A": 1.61, "guest_to_neighbours_A": {"Co": [2.24], "Ta": [2.37, 2.39, 2.53, 2.55], "Si": [2.64, 2.7, 3.18]}, "guest_Voronoi_volume_A3": 14.4, "largest_move_of_the_host_A": 0.52, "guest_Bader_charge_e": -0.95, "segregation_energy_eV": -4.24}}, {"form": "in place of Co, 0.3 Å from the plane (the roomiest site)", "such_places_per_nm2": 0.87, "r²SCAN": {"site_without_the_guest": {"neighbours": "6 Si at a mean 2.40 Å, 5 Co at a mean 2.79 Å and 4 Ta at a mean 3.38 Å", "Voronoi_volume_A3": 12.6}, "guest_off_that_site_A": 1.29, "guest_to_neighbours_A": {"Ta": [2.38, 2.39, 2.45], "Si": [2.38, 2.67, 2.74, 2.83], "Co": [2.97, 3.01, 3.42, 3.51, 3.55]}, "guest_Voronoi_volume_A3": 14.6, "largest_move_of_the_host_A": 0.48, "guest_Bader_charge_e": -0.91, "segregation_energy_eV": -3.9}}, {"form": "in place of Co, 0.5 Å from the plane", "such_places_per_nm2": 0.87, "r²SCAN": {"site_without_the_guest": {"neighbours": "6 Si at a mean 2.36 Å and 5 Co at a mean 2.69 Å", "Voronoi_volume_A3": 11.9}, "guest_off_that_site_A": 1.46, "guest_to_neighbours_A": {"Co": [2.18], "Ta": [2.34, 2.4, 2.55], "Si": [2.44, 2.61, 2.71, 3.04]}, "guest_Voronoi_volume_A3": 13.8, "largest_move_of_the_host_A": 0.56, "guest_Bader_charge_e": -0.91, "segregation_energy_eV": -3.84}}, {"form": "in place of Co, 0.5 Å from the plane", "such_places_per_nm2": 0.87, "r²SCAN": {"site_without_the_guest": {"neighbours": "6 Si at a mean 2.38 Å, 5 Co at a mean 2.76 Å and 4 Ta at a mean 3.41 Å", "Voronoi_volume_A3": 12.4}, "guest_off_that_site_A": 1.28, "guest_to_neighbours_A": {"Co": [2.17], "Ta": [2.38, 2.39, 2.88], "Si": [2.53, 2.6, 2.65, 3.1]}, "guest_Voronoi_volume_A3": 14.4, "largest_move_of_the_host_A": 0.37, "guest_Bader_charge_e": -0.83, "segregation_energy_eV": -3.74}}, {"form": "off its site, on the plane, with one Co site left empty 2.5 Å away", "such_places_per_nm2": 0.87, "r²SCAN": {"site_without_the_guest": {"neighbours": "5 Si at a mean 2.28 Å, 1 Ta at a mean 2.35 Å and 3 Co at a mean 2.63 Å", "Voronoi_volume_A3": 11.4}, "guest_off_that_site_A": 2.5, "guest_to_neighbours_A": {"Co": [2.18], "Ta": [2.33, 2.4, 2.45, 2.63], "Si": [2.68, 2.7, 2.78]}, "guest_Voronoi_volume_A3": 14.0, "largest_move_of_the_host_A": 0.75, "guest_Bader_charge_e": -0.95, "segregation_energy_eV": -3.65}}, {"form": "in place of Co, on the plane", "such_places_per_nm2": 0.87, "r²SCAN": {"site_without_the_guest": {"neighbours": "5 Si at a mean 2.40 Å, 3 Ta at a mean 2.68 Å and 3 Co at a mean 2.68 Å", "Voronoi_volume_A3": 12.0}, "guest_off_that_site_A": 0.92, "guest_to_neighbours_A": {"Ta": [2.31, 2.35, 2.51, 2.68], "Si": [2.47, 2.9, 3.07], "Co": [2.8, 3.1, 3.41]}, "guest_Voronoi_volume_A3": 14.6, "largest_move_of_the_host_A": 0.35, "guest_Bader_charge_e": -0.93, "segregation_energy_eV": -3.43}}], "lowest_form": {"segregation_energy_eV": {"r²SCAN": -4.24, "PBEsol": -3.98, "RPBE": -3.68}, "agreement": "The methods agree on the sign. In r²SCAN, PBEsol and RPBE the interface binds the guest. They span 0.56 eV, or 13% of the largest."}, "cohesion": {"method": "The cell is parted between its two materials by 13 Å of vacuum, with a dipole correction, and relaxed. The change in the work of separation is the guest's energy on the faces less that in its lowest form at the interface (Rice and Wang's measure), so a positive one strengthens it and a negative one embrittles it. This is ideal brittle parting, with no plasticity, and it matters only as far as the guest gathers there. r²SCAN relaxed 2 of the potential's forms on the faces. The two materials stay joined at the cell's second interface.", "lab_check": "This sort missed its lab check, of the sign of a guest's effect on adhesion. With the guest in the lowest form that counted on either face, r²SCAN (in some cases r²SCAN+rVV10) had the right sign in 12 of 13 cases where it lowers a measured adhesion, and in 6 of 11 where it raises one (3 of 11 before we found values on oxides' faces unsound, and stopped counting them). With the guest kept on the wire's face those were 9 of 13 and 9 of 11. Most of the measurements are loose, and a bare face can be far more reactive than a real one.", "doubts": ["Some of these results are doubtful; see the notes after them."], "with_the_guest_on_the_face_of_the_wire": {"form": "2.0 Å beyond the outermost plane of the face of CoSi, with one Co site left empty 2.7 Å away", "r²SCAN": {"site_without_the_guest": {"neighbours": "5 Si at a mean 2.30 Å and 3 Co at a mean 2.67 Å"}, "guest_off_that_site_A": 2.72, "guest_to_neighbours_A": {"Si": [2.1]}, "largest_move_of_the_host_A": 0.18, "guest_Bader_charge_e": -0.78, "change_in_work_function_eV": 0.25, "segregation_energy_eV": -7.76}, "change_in_work_of_separation_eV_per_guest": {"r²SCAN": -3.53, "PBEsol": -3.14, "RPBE": -3.56}, "at_this_coverage": {"r²SCAN": {"J_m2": -0.49, "percent_of_the_clean_work": -12.9}}, "agreement": "The methods agree on the sign. In r²SCAN, PBEsol and RPBE it lowers the work of this parting, which isn't the easiest. They span 0.42 eV, or 12% of the largest."}, "with_the_guest_on_the_face_of_the_other_material": {"form": "1.8 Å beyond the outermost plane of the face of Ta, with one Co site left empty on the other face", "r²SCAN": {"site_without_the_guest": {"neighbours": "5 Si at a mean 2.30 Å and 3 Co at a mean 2.67 Å"}, "guest_to_neighbours_A": {"Ta": [2.53, 2.53, 2.74]}, "largest_move_of_the_host_A": 0.18, "guest_Bader_charge_e": -0.73, "change_in_work_function_eV": -0.14, "segregation_energy_eV": -9.04}, "change_in_work_of_separation_eV_per_guest": {"r²SCAN": -4.8, "PBEsol": -4.46, "RPBE": -4.61}, "at_this_coverage": {"r²SCAN": {"J_m2": -0.67, "percent_of_the_clean_work": -17.5}}, "agreement": "The methods agree on the sign. In r²SCAN, PBEsol and RPBE it lowers the work of separation of the interface. They span 0.34 eV, or 7% of the largest."}, "notes_on_the_results": {"doubts": ["In r²SCAN and RPBE, on the faces, the cell without the guest is magnetic, which may be an artefact.", "The clean CoSi parts more easily within itself, so this isn't where the joint would break, and its own atoms may also gain by staying on the other face."]}}, "structure": {"about": "The lowest form at the interface, relaxed in r²SCAN, in Å, from the guest outwards. The interface is normal to z.", "cell": [[8.764, 0.0, 0.0], [-4.382, 13.147, 0.0], [-0.828, -0.681, 22.894]], "atoms": "Cl 0.00 0.00 0.00; Co 0.40 -1.16 -1.88; Ta 1.44 1.63 0.94; Ta -1.25 -1.60 1.26; Ta -1.80 1.44 1.05; Ta 1.79 -1.44 1.11; Si 1.36 1.13 -1.96; Si -2.04 -1.34 -1.14; Si 2.68 -1.18 -1.23; Ta 0.07 0.05 3.42; Si -3.04 0.99 -1.38; Co -0.96 -3.27 -1.10; Co -1.82 -0.19 -3.11; Si -1.62 3.10 -1.00; Co 0.43 3.17 -1.86; Co 3.45 0.88 -1.15; Si 1.29 -3.32 -1.24; Si -0.91 1.88 -3.20; Si 0.41 -0.28 -4.02; Ta 0.25 4.01 0.98; Si -0.90 -2.46 -3.24; Si 2.60 3.11 -1.00; Co 2.58 -0.25 -3.29; Ta -0.11 -4.06 1.08; Ta -0.78 2.70 3.36; Ta -2.87 0.02 3.31; Ta 0.90 -2.61 3.44; Ta 2.98 0.07 3.31; Co 1.34 1.99 -4.11; Ta 2.16 2.71 3.42; Ta -2.07 -2.69 3.50; Ta 4.70 -1.26 0.78; Co 3.57 -3.25 -0.98; Ta -4.57 1.55 1.02; Co 1.31 -2.40 -4.11; Si -3.15 -3.37 -1.82; Ta 2.77 -4.00 1.21; Ta -2.68 4.12 1.09; Ta -3.08 -3.97 0.91; Si 3.51 1.92 -3.21; Co 4.74 -1.19 -2.06; Co -3.95 3.16 -1.70; Si 3.43 -2.50 -3.26; Co -3.05 1.97 -4.06; Co -1.79 4.10 -3.11; Co -0.98 5.35 -0.98; Co -0.88 1.04 -5.35; Co -3.05 -2.43 -4.09; Si -3.91 -0.24 -4.08; Ta -3.66 2.70 3.41; Ta 3.83 -2.55 3.38; Si 0.47 4.13 -3.95; Si 1.31 5.43 -1.32; Si -1.65 -5.43 -0.96; Co 2.59 4.16 -3.06; Si -1.75 -1.10 -5.40; Co 0.42 -5.55 -1.81; Co -1.78 -4.64 -3.14; Ta 1.12 1.38 5.69; Ta -0.98 -1.28 5.75; Co 2.57 -4.59 -3.06; Ta -1.86 1.35 5.65; Si 0.47 -4.64 -3.95; Si 2.64 -1.10 -5.44; Ta 1.97 -1.24 5.71; Si 2.57 -5.53 -0.96; Co -0.87 -3.35 -5.33; Co 0.38 -1.13 -6.27; Ta -1.13 -5.24 3.51; Si -3.11 5.40 -1.67; Si 1.27 1.10 -6.23; Ta 1.23 5.31 3.49; Co 3.52 1.07 -5.38; Si -1.73 3.28 -5.36; Ta 1.79 -5.24 3.48; Ta -1.66 5.31 3.49; Ta 0.83 -6.53 0.93; Si 2.66 3.29 -5.37; Si -3.94 4.09 -3.90; Ta 0.20 3.98 5.73; Ta -0.09 -3.89 5.80; Ta -3.89 -1.23 5.68; Ta -5.54 4.13 1.25; Ta -2.18 -6.56 1.23; Co 0.40 3.23 -6.24; Si -3.10 1.11 -6.22; Si -0.90 6.28 -3.11; Si 1.26 -3.30 -6.19; Co 3.51 -3.38 -5.33; Ta -4.75 1.34 5.69; Ta 2.81 -3.92 5.79; Ta -2.69 4.02 5.79; Co -5.20 5.41 -0.90; Co 4.80 -5.60 -1.65; Ta -3.02 -3.86 5.79; Co -0.87 5.42 -5.27; Co 1.32 6.34 -4.00; Ta 3.80 -6.55 1.14; Co -1.80 -0.22 -7.54; Si 4.81 -4.70 -3.93; Ta 4.73 -5.19 3.46; Ta -4.54 5.36 3.51; Si -1.74 -5.51 -5.34; Si -0.91 1.92 -7.61; Ta 0.05 0.11 7.92; Co 4.79 -1.14 -6.27; Co 2.59 -0.22 -7.55; Si -0.93 -2.47 -7.56; Co -3.98 3.23 -6.24; Co -3.05 6.33 -3.99; Si 2.63 -5.51 -5.32; Si 1.28 5.45 -6.15; Co 0.40 -5.55 -6.19; Ta -0.90 2.62 7.91; Si 0.45 -0.27 -8.41; Ta 1.01 -2.46 8.05; Si 3.47 1.92 -7.61; Ta -2.88 -0.01 8.13; Ta 2.92 0.16 8.12; Si 3.45 -2.47 -7.54; Co -1.78 4.14 -7.51; Si -3.10 5.45 -6.14; Ta 0.83 -6.49 5.86; Si -5.30 6.28 -3.12; Co 1.32 1.96 -8.49; Co 1.32 -2.40 -8.39; Ta -1.97 -2.59 8.22; Ta 2.13 2.70 8.23; Co 2.59 4.14 -7.52; Ta -2.14 -6.52 5.78; Co -1.79 -4.63 -7.47; Ta -5.64 3.96 5.77; Si 5.65 -3.30 -6.19; Co 2.58 -4.63 -7.46; Co -5.25 5.40 -5.27; Ta -3.68 2.61 8.01; Ta 3.84 -2.51 7.97; Co -3.05 1.96 -8.48; Co -3.06 -2.40 -8.41; Si 0.46 4.08 -8.40; Ta 3.72 -6.54 5.85; Si 0.44 -4.68 -8.32; Co 4.78 -5.56 -6.19; Ta -1.12 -5.23 8.07; Si 4.82 -0.27 -8.43; Ta 1.22 5.25 8.12; Si -0.91 6.26 -7.52; Co -0.85 1.03 -9.74; Ta -1.67 5.28 8.31; Ta 1.77 -5.16 8.38; Si -1.75 -1.10 -9.79; Si -3.91 4.08 -8.38; Co 0.55 1.38 10.03; Si -0.52 -1.08 10.08; Si 2.63 -1.11 -9.85; Co -0.89 -3.35 -9.66; Co 3.50 1.03 -9.78; Si -1.72 3.25 -9.87; Co 1.33 6.32 -8.37; Si -1.71 1.30 10.39; Ta -4.65 5.22 8.02; Si 2.64 3.27 -9.80; Si 4.83 -4.66 -8.30; Co 0.41 -1.15 -10.63; Co 0.32 -3.27 10.21; Si -0.23 3.64 10.10; Ta 4.82 -5.18 8.10; Co 3.53 -3.34 -9.61; Si 1.26 1.10 -10.69; Co -3.05 6.30 -8.37; Si 4.07 -0.97 10.12; Co 1.71 -0.93 10.78; Co -4.00 1.29 10.12; Si 1.27 -3.29 -10.45; Si -3.10 1.08 -10.60; Co -0.88 5.40 -9.68; Si -5.29 6.27 -7.52; Si 2.62 1.26 10.80; Co 0.39 3.24 -10.72; Si 2.58 -3.12 10.44; Si -1.74 -5.51 -9.71; Co -2.61 -0.88 10.96; Si 2.64 -5.50 -9.64; Si -1.79 -3.18 10.94; Co -2.58 3.48 10.75; Co 4.86 -3.18 10.17; Co 1.82 3.57 11.01; Si -0.36 -5.33 10.43; Co 4.75 -1.18 -10.68; Si -4.83 3.58 10.15; Co -3.96 3.25 -10.66; Co 0.45 5.84 10.28; Co 0.40 -5.60 -10.48; Si 1.29 5.48 -10.51; Si 3.82 -5.28 10.35; Co -5.22 5.40 -9.67; Si -3.06 5.44 -10.57; Co -3.79 5.81 10.20; Si 5.63 -3.30 -10.52; Co 1.76 -5.23 11.19; Si -1.72 5.65 11.02; Co -2.63 -5.31 11.03; Co 4.78 -5.52 -10.47; Si -6.08 5.69 10.74"}, "notes_on_the_results": {"doubts": ["r²SCAN gives CoSi moments here that are probably that functional's error, and which have moved its values at such interfaces by up to about 30%. So the other methods are the better guide.", "In r²SCAN, at the interface, the cell without the guest is magnetic, which may be an artefact."]}, "run_times": ["relaxations with the learned potential PET-MAD, which propose the guest's sites, 3 runs (128 to 204 atoms): 88 to 760 s each on 16 vCPUs (AMD EPYC, Intel Xeon).", "r²SCAN relaxation, 3 runs (128 atoms): 131 to 255 s each on 8 vCPUs (AMD EPYC, Intel Xeon).", "r²SCAN single point, with a search for lower electronic states, in the DFT code, 4 runs (128 to 204 atoms): 32 to 359 s each on one H200.", "r²SCAN single point, with a search for lower electronic states, in the DFT code (128 atoms): 860 s on 16 vCPUs (Intel Xeon).", "PBEsol stresses of the perfect crystal, for its lattice, in the DFT code (8 atoms): 11 s on 16 vCPUs (AMD EPYC).", "PBEsol single point, with a search for lower electronic states, in the DFT code, 2 runs (128 atoms): 222 to 552 s each on 16 vCPUs (AMD EPYC, Intel Xeon).", "RPBE stresses of the perfect crystal, for its lattice, in the DFT code (8 atoms): 11 s on 16 vCPUs (AMD EPYC).", "RPBE single point, with a search for lower electronic states, in the DFT code, 2 runs (128 atoms): 271 to 487 s each on 16 vCPUs (AMD EPYC, Intel Xeon).", "r²SCAN relaxation, 2 runs (204 atoms): 19 to 52 s each on one H200.", "r²SCAN relaxation, 10 runs (204 atoms): 371 to 1,698 s each on 16 vCPUs (AMD EPYC, Intel Xeon).", "r²SCAN single point, with a search for lower electronic states, in the DFT code, 6 runs (204 atoms): 2,081 to 11,744 s each on 32 vCPUs (AMD EPYC).", "PBEsol single point, with a search for lower electronic states, in the DFT code, 3 runs (204 atoms): 28 to 60 s each on one H100.", "PBEsol single point, with a search for lower electronic states, in the DFT code, 2 runs (204 atoms): 28 to 53 s each on one H200.", "RPBE single point, with a search for lower electronic states, in the DFT code, 3 runs (204 atoms): 32 to 73 s each on one H100.", "RPBE single point, with a search for lower electronic states, in the DFT code, 2 runs (204 atoms): 33 to 64 s each on one H200.", "r²SCAN relaxation, 4 runs (204 to 432 atoms): 19 to 63 s each on one H100.", "r²SCAN single point, with a search for lower electronic states, in the DFT code, 5 runs (128 to 432 atoms): 53 to 236 s each on one H100."]}